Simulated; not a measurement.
{"formula": "Sn3TeSe8", "space_group": "R-3m", "property": "lattice thermal conductivity", "of": {"temperature_K": 300}, "method": {"name": "the phonons' Boltzmann equation with three-phonon, four-phonon and isotope scattering but none by electrons, and wave-like tunnelling between branches, on forces from r²SCAN+rVV10", "program": "The DFT code, phono3py 4.13 and FourPhonon 1.3, with our own scripts for the force constants", "known_error": "In our test of r²SCAN+rVV10 near 300 K on 14 crystals of layers or chains, and none of molecules, it was typically a factor of 1.4 from the measured value, and mostly too high. None of those was a metal or a magnet, or held hydrogen."}, "notes": ["The crystal is taken as perfectly ordered, and any mixing of its elements on one kind of site, as in a solid solution, would usually lower the conductivity, and greatly if their masses differ widely.", "The conductivity is a mean over directions, for the perfect lattice as it is at 0 K, whether or not that survives to this temperature.", "The force constants were fitted to the forces in 90 randomly displaced supercells, without the long-range forces of Born charges, which need a gap.", "Across weak bonds the value is the least sure: in three layered crystals, other random supercells moved it by 11 to 24%, and the ratio of the best direction to the worst by up to 37%.", "The strongest bonds set the cubic forces' share, which says little of a loosely held atom.", "The carriers' medians are weighted by the heat that each mode carries, and that of the free path needn't be the product of the other two. These medians follow whichever modes still carry the heat, so more scattering can raise them.", "The carriers' speed along a direction is only its part that way, and the figures that name no direction are of the mean.", "Branches are counted from the lowest at each wavevector.", "The phonons' mesh has 729 wavevectors, and a listed mode's share of the heat is that of all its equivalent wavevectors together. The modes nearest Γ also stand for the longer waves that the mesh misses, so their shares, and those of the lowest frequencies, depend on the mesh.", "Tunnelling between branches is in the conductivity, and is left out of the shares of the heat and of the medians.", "An element's sites are numbered in the order in which the structure lists them.", "The heat capacity and the diffusivity too are the vibrations' alone.", "The supercells' electrons are smeared by 0.2 eV, which weakens any anomaly that comes from the Fermi surface.", "Wavevectors q are in the reciprocal axes of the conventional cell.", "The values leave out spin–orbit coupling."], "caution": "The crystal's structure or ground state is in some doubt; see the notes after the results.", "structure": {"cell": {"a": 7.705, "c": 18.905}, "sites": [["Sn", "9d", 0.5, 0, 0.5], ["Te", "3b", 0, 0, 0.5], ["Se", "6c", 0, 0, 0.2492], ["Se", "18h", 0.1618, 0.8382, 0.0815]], "relaxed_in": "r²SCAN+rVV10", "starting_structure": "a calculated one from the Alexandria database"}, "values": {"conductivity_W_per_m_K": 4.3, "conductivity_by_axis_W_per_m_K": {"a": 5.8, "b": 5.8, "c": 1.2}, "isotopically_pure_conductivity_W_per_m_K": 4.3, "conductivity_in_100_nm_grains_W_per_m_K": 2.8, "conductivity_by_axis_within_one_100_nm_grain_W_per_m_K": {"a": 3.9, "b": 3.9, "c": 0.59}, "frequency_below_which_heat_is_carried_in_100_nm_grains_cm-1": {"50%": 44, "90%": 106}, "percent_of_heat_by_the_lowest_three_branches_in_100_nm_grains": 59, "lattice_thermal_diffusivity_mm2_per_s": 2.9, "isochoric_heat_capacity_MJ_per_m3_K": 1.48, "heat_carriers": {"median_free_path_nm": 47, "median_speed_km_per_s": 2.0, "median_lifetime_ps": 20, "percent_of_heat_capacity_that_carries_half_the_heat": 1.5}, "heat_carriers_along_the_best_direction": {"median_speed_km_per_s": 1.7, "median_lifetime_ps": 16, "percent_of_heat_capacity_that_carries_half_the_heat": 0.99}, "heat_carriers_along_the_worst_direction": {"median_speed_km_per_s": 1.1, "median_lifetime_ps": 55, "percent_of_heat_capacity_that_carries_half_the_heat": 0.15}, "frequency_below_which_heat_is_carried_cm-1": {"50%": 35, "90%": 85}, "percent_of_heat_by_frequency_cm-1": {"0 to 20": 15, "20 to 40": 42, "40 to 60": 21, "60 to 80": 9, "80 to 100": 5, "100 to 120": 3, "over 120": 5}, "percent_of_heat_by_branch": {"1": 17, "2": 26, "3": 29, "4": 2, "5": 2, "6": 6, "7 to 36": 19}, "modes_that_carry_the_most_heat": [{"branch": 3, "at": "q = (1/9, 0, 0)", "equivalent_wavevectors": 6, "frequency_cm-1": 23, "speed_km_per_s": 4.0, "lifetime_ps": 64, "percent_of_heat": 4.7}, {"branch": 2, "at": "q = (1/9, 0, 0)", "equivalent_wavevectors": 6, "frequency_cm-1": 13, "speed_km_per_s": 2.3, "lifetime_ps": 140, "percent_of_heat": 3.3}, {"branch": 3, "at": "q = (1/9, 0, 1/3)", "equivalent_wavevectors": 6, "frequency_cm-1": 25, "speed_km_per_s": 3.8, "lifetime_ps": 52, "percent_of_heat": 3.1}, {"branch": 3, "at": "q = (0, 1/9, 1/3)", "equivalent_wavevectors": 6, "frequency_cm-1": 23, "speed_km_per_s": 3.7, "lifetime_ps": 54, "percent_of_heat": 3.1}, {"branch": 3, "at": "q = (1/9, 1/9, 1/3)", "equivalent_wavevectors": 12, "frequency_cm-1": 39, "speed_km_per_s": 3.7, "lifetime_ps": 22, "percent_of_heat": 2.1}, {"branch": 2, "at": "q = (1/9, 0, 1/3)", "equivalent_wavevectors": 6, "frequency_cm-1": 13, "speed_km_per_s": 2.0, "lifetime_ps": 97, "percent_of_heat": 1.7}, {"branch": 2, "at": "q = (0, 1/9, 1/3)", "equivalent_wavevectors": 6, "frequency_cm-1": 16, "speed_km_per_s": 2.1, "lifetime_ps": 84, "percent_of_heat": 1.7}, {"branch": 2, "at": "q = (1/9, 1/9, 1/3)", "equivalent_wavevectors": 12, "frequency_cm-1": 23, "speed_km_per_s": 2.3, "lifetime_ps": 41, "percent_of_heat": 1.5}], "heat_capacity_weighted_anharmonic_linewidth_percent_of_frequency": 1.9, "cubic_forces_at_classical_thermal_displacements_percent_of_harmonic": 18, "four_phonon_percent_of_heat_carrying_phonons_scattering": 5, "tunnelling_percent_of_conductivity": 6}, "ground_state": {"method": "r²SCAN+rVV10", "program": "dft", "energy_above_hull_meV_per_atom": 14, "magnetic_order": "none"}, "notes_on_the_results": {"notes": ["In r²SCAN+rVV10 the crystal has no gap, or one of under 0.1 eV. Heat that electrons carry, which is most of a good metal's, is left out, and so is their scattering of phonons. In our test, InAs, InSb and black phosphorus, whose calculated gaps are under 0.1 eV, came within 13% of their measured conductivities. Cu, TiC and θ-TaN came within 15% of the lattice's part in published calculations that have that scattering, but W was 4 times as high. Al was about 2 to 3.5 times as high as published even without it. TiN, HfN, TaC and NbC, which were checked for their high values, were 4 to 9 times as high as published lattice parts.", "The conductivity would be 5% higher without four-phonon scattering, and 5% lower in the relaxation-time approximation.", "Our own correction for the longest sound waves, which phono3py's mesh samples poorly, gives 9% of the conductivity.", "The grains' walls are taken to scatter every phonon. The conductivity in grains includes 0.24 W/(m K) of tunnelling, which was calculated again with the walls' scattering added to the modes' widths. The values by axis within one grain include tunnelling.", "Tunnelling isn't calculated again for the mean values without four-phonon scattering and with one isotope of each element, but is held at 0.24 W/(m K).", "By the fitted force constants, the lowest optical mode at Γ is 56 cm⁻¹, with 59% of its kinetic energy on Sn and 40% on Se (30% on Se2 and 11% on Se1); and the lowest mode of the waves that double the cell, at q = (0, 0, 3/2), is 20 cm⁻¹, moving the atoms mostly perpendicular to c, with 54% of its kinetic energy on Se (40% on Se2 and 14% on Se1), 33% on Sn and 12% on Te. Under 40 cm⁻¹ the fit can be off by tens of cm⁻¹, and can hide a weak instability. A mode can be low because its atoms are heavy, so these shares needn't show which atom is held most loosely.", "A separate calculation of its harmonic spectrum, by frozen waves, found no imaginary mode at its own wavevectors.", "The remaining notes are on the crystal's structure and ground state.", "The crystal's relaxation began in space group C2/m with 12 atoms in the primitive cell, and ended within 0.03 Å of the higher symmetry of space group R-3m.", "The ground state's bands, in r²SCAN+rVV10, touch or overlap only slightly, and that functional can close a real gap."]}, "run_times": {"this_property": ["Drawing of randomly displaced supercells: 1 s on 4 vCPUs (Intel Xeon).", "r²SCAN+rVV10 single point, 94 runs: from 24 s (48 atoms, 16 k-points) to 87 s (60 atoms, 24 k-points) on 16 vCPUs, summing to 69 min.", "phono3py and FourPhonon, phonon Boltzmann transport with three-phonon scattering and randomly sampled four-phonon processes, after a fit of force constants to given forces (12 atoms, 729 three-phonon q-points): 3.3 min on 16 vCPUs (AMD EPYC).", "Together these used 19 vCPU-hours."]}}